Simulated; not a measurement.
{"material": "monolayer ZrS₃ on 1T-TaSe₂", "family": "contacts to monolayer semiconductors", "design": {"channel": "ZrS3", "contact": "1T-TaSe2", "face": null}, "system": "monolayer ZrS₃ on 1T-TaSe₂", "channel": "ZrS₃", "contact": "1T-TaSe₂", "contact_structure": "1T", "contact_face": "(0001)", "method": "One unstrained sheet on a slab of the contact, relaxed in r²SCAN+rVV10 by our DFT code, with 0.1 eV of Gaussian smearing, from a structure that the learned potential PET-MAD had chosen and relaxed. The Fermi level and the electrostatic potential are from r²SCAN+rVV10 single points in our DFT code. The work of separation is from r²SCAN+rVV10 single points on the whole and its two parts, in our DFT code. The free sheet's HSE06 band edges, from our DFT code, with corrections for spin–orbit coupling and the k-mesh from r²SCAN+rVV10 in VASP 6.6.1 (our patched build), are placed by the electrostatic potential at the sheet's innermost atoms. The values are the cells' weighted mean. The contact's top face has distorted and its underside hasn't, so the change in the vacuum level is counted from that top face, with the sheet removed and the contact's atoms left in place. That face's work function is from a single point on each bare slab, in r²SCAN+rVV10 in our DFT code, and wasn't checked against experiment.", "check_against_measurements": {"summary": "Against published spectra of 18 monolayers on clean conductors (such as those of Bruix et al.), hole barriers were 0.20 eV off (root mean square, and 0.64 at worst), and the change from one channel to another 0.13 eV off, while three monolayer transistors' electron barriers (Xing et al. and Liu et al.) were 0.16 to 0.63 eV under the calculated ones. The change from one contact to another is much less sure: in those spectra it was 0.23 eV off, no better than predicting no change (0.20), and in devices, mostly of thicker flakes that were calculated as one sheet, it was 0.34 eV off against 0.42, a gain that rests on one laboratory's series, with only 5 of 14 large calculated changes measured at half their size or more. One more measured contact gave no result, as its relaxation didn't settle. A later comparison, with one spectrum each of MoSSe, WSSe, PtTe₂, phosphorene, arsenene and PbI₂ (such as that of Sakano et al.), was worse: their hole barriers were 0.38 eV off (0.73 for phosphorene), and a change of channel 0.41 eV, against 0.73 for predicting none. Beyond those, only the dichalcogenides of Mo and W, PtSe₂, InSe and GaSe were compared. The other properties, the metallic compounds and most of the other contacts weren't.", "properties": {"electron barrier": {"bar": "missed, with an error of 0.23 eV in a change of contact in spectra, against 0.20 for predicting no change, though it met the bar in devices and, over all the spectra, for a change of channel", "least_change_taken_as_resolved": "0.45 eV"}, "hole barrier": {"bar": "missed, with an error of 0.23 eV in a change of contact in spectra, against 0.20 for predicting no change, though it met the bar in devices and, over all the spectra, for a change of channel", "least_change_taken_as_resolved": "0.45 eV"}}, "failed": {"a barrier's change between two contacts, against spectra": "an error in a change of 0.23 eV, against a bar of 0.40 and 0.20 for predicting no change, though it beat that against devices"}}, "limits": "This is an ideal, clean and static contact to an undoped sheet, unlike a metal that is evaporated straight onto one. The free sheet's edges are moved rigidly, which leaves out the contact's screening of the gap and the mixing of their states. Barriers read from transistors can be far lower. Only pure Fe, Co and Ni have spin, and no charge density wave is looked for, though a contact's free top layer can relax into one. The sheet can shift one thin slab's work function by up to about 0.3 eV.", "definitions": "The electron barrier is the sheet's conduction edge less the Fermi level, and the hole barrier the Fermi level less its valence edge. The spacing is between the two facing planes of atoms. The work of separation parts the two without letting either relax.", "free_sheet": {"structure": "ZrSe₃ type", "lattice_A": [3.635, 5.155], "ionisation_energy_eV": 6.634, "electron_affinity_eV": 4.61}, "values": {"electron_barrier_eV": 0.421, "hole_barrier_eV": 1.602, "work_function_of_slab_underside_eV": 4.827, "work_function_of_bare_top_face_eV": 5.02, "vacuum_level_change_on_adding_sheet_eV": 0.005, "rigid_work_of_separation_J_per_m2": 0.276, "spacing_between_outer_planes_A": 3.372}, "cells": [{"contact_thickness": "2 layers", "contact_strains": [0.0217, -0.02], "area_A2": 168.62, "weight": 1, "values": {"electron_barrier_eV": 0.421, "hole_barrier_eV": 1.602, "work_function_of_slab_underside_eV": 4.827, "work_function_of_bare_top_face_eV": 5.02, "vacuum_level_change_on_adding_sheet_eV": 0.005, "rigid_work_of_separation_J_per_m2": 0.276, "spacing_between_outer_planes_A": 3.372}, "largest_force_eV_per_A": 0.081, "structure_from_learned_potential": {"cell_A": [[10.904, 5.155, 0.0], [-10.904, 10.31, 0.0], [0.0, 0.0, 33.095]], "symbols": ["Zr", "Zr", "S", "S", "S", "S", "S", "S", "Zr", "Zr", "S", "S", "S", "S", "S", "S", "Zr", "Zr", "S", "S", "S", "S", "S", "S", "Zr", "Zr", "S", "S", "S", "S", "S", "S", "Zr", "Zr", "S", "S", "S", "S", "S", "S", "Zr", "Zr", "S", "S", "S", "S", "S", "S", "Zr", "Zr", "S", "S", "S", "S", "S", "S", "Zr", "Zr", "S", "S", "S", "S", "S", "S", "Zr", "Zr", "S", "S", "S", "S", "S", "S", "Se", "Se", "Se", "Se", "Se", "Se", "Se", "Se", "Se", "Se", "Se", "Se", "Se", "Se", "Se", "Se", "Ta", "Ta", "Ta", "Ta", "Ta", "Ta", "Ta", "Ta", "Ta", "Ta", "Ta", "Ta", "Ta", "Ta", "Ta", "Ta", "Se", "Se", "Se", "Se", "Se", "Se", "Se", "Se", "Se", "Se", "Se", "Se", "Se", "Se", "Se", "Se", "Se", "Se", "Se", "Se", "Se", "Se", "Se", "Se", "Se", "Se", "Se", "Se", "Se", "Se", "Se", "Se", "Ta", "Ta", "Ta", "Ta", "Ta", "Ta", "Ta", "Ta", "Ta", "Ta", "Ta", "Ta", "Ta", "Ta", "Ta", "Ta", "Se", "Se", "Se", "Se", "Se", "Se", "Se", "Se", "Se", "Se", "Se", "Se", "Se", "Se", "Se", "Se"], "positions_A": [[-7.406, 25.7, 24.507], [-5.584, 28.279, 21.728], [-7.401, 27.258, 20.136], [-5.593, 26.731, 26.082], [-7.396, 29.322, 20.154], [-5.58, 29.817, 26.085], [-7.401, 28.277, 23.588], [-5.584, 30.857, 22.641], [-3.769, 20.545, 24.525], [-1.956, 23.118, 21.743], [-3.783, 22.075, 20.163], [-1.951, 21.574, 26.096], [-3.771, 24.14, 20.156], [-1.958, 24.667, 26.087], [-3.773, 23.12, 23.598], [-1.954, 25.698, 22.64], [-3.773, 25.7, 24.512], [-1.955, 28.276, 21.722], [-3.772, 27.242, 20.137], [-1.96, 26.732, 26.087], [-3.772, 29.306, 20.136], [-1.948, 29.819, 26.08], [-3.766, 28.276, 23.586], [-1.95, 30.856, 22.632], [-0.134, 15.39, 24.506], [1.685, 17.974, 21.728], [-0.138, 16.956, 20.139], [1.68, 16.42, 26.08], [-0.128, 19.02, 20.155], [1.688, 19.508, 26.09], [-0.13, 17.969, 23.591], [1.685, 20.546, 22.646], [-0.131, 20.544, 24.523], [1.681, 23.122, 21.744], [-0.147, 22.092, 20.152], [1.687, 21.573, 26.093], [-0.132, 24.156, 20.175], [1.677, 24.667, 26.092], [-0.136, 23.12, 23.602], [1.681, 25.699, 22.647], [-0.139, 25.7, 24.517], [1.676, 28.274, 21.728], [-0.14, 27.237, 20.138], [1.675, 26.732, 26.091], [-0.139, 29.302, 20.134], [1.681, 29.819, 26.079], [-0.138, 28.276, 23.586], [1.683, 30.855, 22.63], [3.505, 20.544, 24.518], [5.317, 23.129, 21.744], [3.492, 22.1, 20.153], [5.322, 21.573, 26.087], [3.505, 24.164, 20.173], [5.315, 24.666, 26.094], [3.501, 23.122, 23.602], [5.317, 25.7, 22.653], [3.497, 25.7, 24.523], [5.31, 28.273, 21.737], [3.49, 27.229, 20.154], [5.313, 26.731, 26.094], [3.495, 29.294, 20.141], [5.312, 29.821, 26.082], [3.494, 28.275, 23.592], [5.316, 30.853, 22.635], [7.139, 20.544, 24.511], [8.954, 23.131, 21.735], [7.125, 22.101, 20.162], [8.954, 21.574, 26.082], [7.139, 24.166, 20.157], [8.955, 24.664, 26.094], [7.14, 23.125, 23.598], [8.953, 25.701, 22.651], [-0.018, 0.14, 16.708], [5.425, 2.728, 16.72], [2.081, 2.972, 16.848], [-1.368, 3.255, 16.668], [7.554, 5.552, 16.834], [4.089, 5.839, 16.653], [0.652, 6.162, 16.603], [-2.737, 6.59, 16.706], [-6.086, 6.939, 16.742], [6.097, 8.75, 16.599], [2.703, 9.164, 16.714], [-0.64, 9.516, 16.737], [-4.058, 9.742, 16.712], [-7.595, 10.074, 16.698], [1.396, 12.306, 16.734], [-2.139, 12.647, 16.707], [0.474, 2.185, 15.065], [5.928, 4.787, 15.066], [2.28, 4.781, 15.059], [-1.354, 5.237, 15.099], [7.734, 7.377, 15.055], [4.097, 7.838, 15.09], [0.899, 8.238, 15.076], [-2.287, 8.64, 15.064], [-5.94, 9.079, 15.106], [-4.551, 5.674, 15.073], [3.159, 11.203, 15.076], [-0.482, 11.647, 15.104], [-4.124, 11.697, 15.096], [3.621, 1.794, 15.077], [-9.572, 9.087, 15.094], [9.089, 4.354, 15.073], [9.398, 6.387, 13.46], [3.946, 3.813, 13.459], [0.414, 4.141, 13.435], [-3.003, 4.372, 13.426], [5.868, 6.726, 13.428], [2.448, 6.943, 13.43], [-0.9, 7.293, 13.457], [-4.291, 7.722, 13.548], [-7.73, 8.035, 13.499], [4.553, 9.879, 13.452], [1.162, 10.291, 13.552], [-2.282, 10.624, 13.496], [-5.733, 10.903, 13.325], [1.829, 0.843, 13.446], [-0.279, 13.467, 13.317], [7.277, 3.432, 13.445], [0.0, 0.0, 10.259], [5.452, 2.577, 10.259], [2.045, 2.9, 10.259], [-1.363, 3.222, 10.259], [7.496, 5.477, 10.259], [4.089, 5.799, 10.259], [0.682, 6.121, 10.259], [-2.726, 6.444, 10.259], [-6.134, 6.766, 10.259], [6.134, 8.699, 10.259], [2.726, 9.021, 10.259], [-0.682, 9.343, 10.259], [-4.089, 9.665, 10.259], [-7.496, 9.987, 10.259], [1.363, 12.243, 10.259], [-2.045, 12.565, 10.259], [0.227, 2.04, 8.63], [5.679, 4.618, 8.63], [2.272, 4.94, 8.63], [-1.136, 5.262, 8.63], [7.724, 7.517, 8.63], [4.316, 7.84, 8.63], [0.909, 8.162, 8.63], [-2.499, 8.484, 8.63], [-5.906, 8.806, 8.63], [-4.543, 5.584, 8.63], [2.953, 11.061, 8.63], [-0.454, 11.384, 8.63], [-3.862, 11.706, 8.63], [3.635, 1.718, 8.63], [-9.314, 9.128, 8.63], [9.087, 4.296, 8.63], [9.314, 6.336, 7.0], [3.862, 3.759, 7.0], [0.454, 4.081, 7.0], [-2.953, 4.403, 7.0], [5.906, 6.658, 7.0], [2.499, 6.98, 7.0], [-0.909, 7.303, 7.0], [-4.316, 7.625, 7.0], [-7.724, 7.947, 7.0], [4.543, 9.88, 7.0], [1.136, 10.202, 7.0], [-2.272, 10.524, 7.0], [-5.679, 10.847, 7.0], [1.817, 0.859, 7.0], [-0.227, 13.424, 7.0], [7.269, 3.436, 7.0]]}, "structure_after_dft": {"cell_A": [[10.904, 5.155, 0.0], [-10.904, 10.31, 0.0], [0.0, 0.0, 33.095]], "symbols": ["Zr", "Zr", "S", "S", "S", "S", "S", "S", "Zr", "Zr", "S", "S", "S", "S", "S", "S", "Zr", "Zr", "S", "S", "S", "S", "S", "S", "Zr", "Zr", "S", "S", "S", "S", "S", "S", "Zr", "Zr", "S", "S", "S", "S", "S", "S", "Zr", "Zr", "S", "S", "S", "S", "S", "S", "Zr", "Zr", "S", "S", "S", "S", "S", "S", "Zr", "Zr", "S", "S", "S", "S", "S", "S", "Zr", "Zr", "S", "S", "S", "S", "S", "S", "Se", "Se", "Se", "Se", "Se", "Se", "Se", "Se", "Se", "Se", "Se", "Se", "Se", "Se", "Se", "Se", "Ta", "Ta", "Ta", "Ta", "Ta", "Ta", "Ta", "Ta", "Ta", "Ta", "Ta", "Ta", "Ta", "Ta", "Ta", "Ta", "Se", "Se", "Se", "Se", "Se", "Se", "Se", "Se", "Se", "Se", "Se", "Se", "Se", "Se", "Se", "Se", "Se", "Se", "Se", "Se", "Se", "Se", "Se", "Se", "Se", "Se", "Se", "Se", "Se", "Se", "Se", "Se", "Ta", "Ta", "Ta", "Ta", "Ta", "Ta", "Ta", "Ta", "Ta", "Ta", "Ta", "Ta", "Ta", "Ta", "Ta", "Ta", "Se", "Se", "Se", "Se", "Se", "Se", "Se", "Se", "Se", "Se", "Se", "Se", "Se", "Se", "Se", "Se"], "positions_A": [[-7.403, 25.702, 24.412], [-5.58, 28.282, 21.642], [-7.41, 27.266, 20.067], [-5.59, 26.74, 25.983], [-7.393, 29.336, 20.094], [-5.573, 29.815, 25.992], [-7.393, 28.279, 23.522], [-5.583, 30.857, 22.554], [-3.768, 20.547, 24.44], [-1.956, 23.118, 21.671], [-3.786, 22.069, 20.108], [-1.949, 21.581, 26.008], [-3.759, 24.139, 20.083], [-1.96, 24.672, 25.992], [-3.774, 23.123, 23.536], [-1.953, 25.7, 22.548], [-3.772, 25.704, 24.414], [-1.953, 28.277, 21.636], [-3.774, 27.243, 20.058], [-1.961, 26.742, 25.989], [-3.762, 29.314, 20.057], [-1.944, 29.817, 25.984], [-3.765, 28.279, 23.511], [-1.948, 30.856, 22.542], [-0.131, 15.39, 24.413], [1.691, 17.976, 21.661], [-0.142, 16.958, 20.086], [1.684, 16.426, 25.983], [-0.114, 19.028, 20.108], [1.692, 19.507, 26.002], [-0.128, 17.97, 23.532], [1.686, 20.547, 22.569], [-0.131, 20.545, 24.439], [1.683, 23.121, 21.683], [-0.15, 22.082, 20.112], [1.692, 21.578, 26.004], [-0.117, 24.153, 20.118], [1.675, 24.67, 26.001], [-0.139, 23.122, 23.544], [1.682, 25.7, 22.565], [-0.14, 25.704, 24.426], [1.678, 28.274, 21.655], [-0.138, 27.232, 20.079], [1.675, 26.741, 25.999], [-0.126, 29.302, 20.06], [1.686, 29.82, 25.982], [-0.142, 28.278, 23.516], [1.685, 30.857, 22.54], [3.508, 20.544, 24.431], [5.323, 23.127, 21.676], [3.485, 22.099, 20.102], [5.329, 21.576, 25.995], [3.519, 24.169, 20.129], [5.315, 24.668, 26.007], [3.505, 23.122, 23.546], [5.319, 25.7, 22.571], [3.498, 25.703, 24.436], [5.313, 28.272, 21.663], [3.485, 27.222, 20.106], [5.315, 26.739, 26.007], [3.507, 29.292, 20.08], [5.316, 29.824, 25.984], [3.495, 28.278, 23.528], [5.317, 30.856, 22.54], [7.142, 20.544, 24.417], [8.959, 23.131, 21.666], [7.123, 22.095, 20.104], [8.958, 21.578, 25.986], [7.154, 24.166, 20.094], [8.955, 24.665, 26.008], [7.142, 23.126, 23.538], [8.953, 25.702, 22.572], [0.111, 0.147, 16.788], [5.402, 2.792, 16.701], [2.062, 3.027, 16.831], [-1.326, 3.293, 16.759], [7.633, 5.631, 16.733], [4.103, 5.936, 16.638], [0.633, 6.223, 16.63], [-2.744, 6.616, 16.636], [-6.153, 6.97, 16.82], [6.062, 8.841, 16.594], [2.679, 9.233, 16.768], [-0.612, 9.576, 16.766], [-4.105, 9.736, 16.598], [-7.526, 10.137, 16.821], [1.432, 12.444, 16.875], [-2.054, 12.688, 16.555], [0.464, 2.081, 15.06], [5.914, 4.971, 15.054], [2.235, 4.899, 15.091], [-1.338, 5.169, 15.116], [7.795, 7.669, 15.087], [4.01, 7.998, 15.082], [0.959, 8.272, 15.087], [-2.185, 8.697, 15.038], [-6.194, 8.938, 15.067], [-4.748, 5.807, 15.073], [2.986, 11.368, 15.07], [-0.129, 11.598, 15.113], [-4.16, 11.748, 15.15], [3.502, 1.739, 15.086], [-9.282, 9.167, 15.074], [9.394, 4.415, 15.089], [9.366, 6.429, 13.479], [3.948, 3.847, 13.563], [0.424, 4.141, 13.474], [-3.051, 4.505, 13.424], [5.886, 6.846, 13.456], [2.447, 6.984, 13.397], [-0.878, 7.311, 13.451], [-4.287, 7.791, 13.587], [-7.736, 8.049, 13.285], [4.481, 9.983, 13.434], [1.19, 10.305, 13.425], [-2.217, 10.704, 13.58], [-5.724, 10.905, 13.386], [1.841, 0.91, 13.334], [-0.152, 13.501, 13.351], [7.336, 3.514, 13.569], [0.0, 0.0, 10.377], [5.452, 2.577, 10.377], [2.045, 2.9, 10.377], [-1.363, 3.222, 10.377], [7.496, 5.477, 10.377], [4.089, 5.799, 10.377], [0.682, 6.121, 10.377], [-2.726, 6.444, 10.377], [-6.134, 6.766, 10.377], [6.134, 8.699, 10.377], [2.726, 9.021, 10.377], [-0.682, 9.343, 10.377], [-4.089, 9.665, 10.377], [-7.496, 9.987, 10.377], [1.363, 12.243, 10.377], [-2.045, 12.565, 10.377], [0.227, 2.04, 8.748], [5.679, 4.618, 8.748], [2.272, 4.94, 8.748], [-1.136, 5.262, 8.748], [7.724, 7.517, 8.748], [4.316, 7.84, 8.748], [0.909, 8.162, 8.748], [-2.499, 8.484, 8.748], [-5.906, 8.806, 8.748], [-4.543, 5.584, 8.748], [2.953, 11.061, 8.748], [-0.454, 11.384, 8.748], [-3.862, 11.706, 8.748], [3.635, 1.718, 8.748], [-9.314, 9.128, 8.748], [9.087, 4.296, 8.748], [9.314, 6.336, 7.111], [3.862, 3.759, 7.111], [0.454, 4.081, 7.111], [-2.953, 4.403, 7.111], [5.906, 6.658, 7.111], [2.499, 6.98, 7.111], [-0.909, 7.303, 7.111], [-4.316, 7.625, 7.111], [-7.724, 7.947, 7.111], [4.543, 9.88, 7.111], [1.136, 10.202, 7.111], [-2.272, 10.524, 7.111], [-5.679, 10.847, 7.111], [1.817, 0.859, 7.111], [-0.227, 13.424, 7.111], [7.269, 3.436, 7.111]]}}], "notes_on_the_results": {"notes": ["the contact's top layer has distorted, by up to 0.33 Å, as in a charge density wave that fits this cell or by the sheet's pull, while the slab's bottom was held flat, so the barriers include any change that this makes in the contact"]}, "run_times": ["starting structure from the learned potential PET-MAD (168 atoms): 206 s on 16 vCPUs (AMD EPYC).", "r²SCAN+rVV10 relaxation in our DFT code (168 atoms): 5,435 s on 60 vCPUs (Intel Xeon).", "r²SCAN+rVV10 single point in our DFT code (168 atoms): 276 s on 60 vCPUs (Intel Xeon).", "r²SCAN+rVV10 single points on the whole and its two parts in our DFT code (168 atoms): 628 s on 60 vCPUs (Intel Xeon).", "single point in r²SCAN+rVV10, in our DFT code (96 atoms): 675 s on 16 vCPUs (Intel Xeon)."]}